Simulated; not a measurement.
{"formula": "LaRuIrP2", "space_group": "I-4m2", "property": "Bader charges", "method": {"name": "r²SCAN, with Bader's analysis of the density", "program": "our DFT code", "known_error": "In our tests on over 100 crystals, our DFT code's and VASP's mean charges of an element differed by 0.01 e in the median, and by about 0.3 e at most, in perchlorates, where our DFT code's match a calculation with all the electrons."}, "notes": ["A Bader charge is not an oxidation state: in a salt it's usually smaller, and in an alloy it also counts how the atoms share the space.", "Our own script averages the atoms' charges, and gives any maximum of the density on a bond between two like atoms of a non-metal or metalloid to those atoms.", "Electrons between the atoms, as in an electride, count as an atom's unless the density has a maximum there.", "The values leave out spin–orbit coupling."], "structure": {"cell": {"a": 3.97, "c": 11.445}, "sites": [["La", "2a", 0, 0, 0], ["Ru", "2c", 0, 0.5, 0.25], ["Ir", "2d", 0, 0.5, 0.75], ["P", "4e", 0, 0, 0.3573]], "relaxed_in": "r²SCAN", "starting_structure": "a calculated one from the Alexandria database"}, "values": {"mean_charges_e": {"La": 1.58, "Ru": -0.09, "Ir": -0.59, "P": -0.45}, "mean_basin_volumes_Å3": {"La": 21.9, "Ru": 15.8, "Ir": 18.5, "P": 17.0}}, "ground_state": {"method": "r²SCAN", "program": "our DFT code", "energy_above_hull_meV_per_atom": 27, "magnetic_order": "none"}, "run_times": {"this_property": ["Our DFT code, r²SCAN single point with Bader charges (5 atoms, 972 k-points): 33 s on 4 vCPUs (Intel Xeon)."]}}